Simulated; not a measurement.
{"formula": "YPt6Zn", "space_group": "P4/mmm", "property": "relaxed structure and formation energy", "method": {"name": "r²SCAN", "program": "our DFT code", "known_error": "On alloys and other crystals with few anions or none in our tests, it missed measured formation enthalpies by 0.05 eV per atom and volumes by 1.5% on average. Its competing phases and elements may have used any of our builds. Put on one zero, their energies agreed within 0.13 meV per atom in nine of ten, but about one magnetic run in fifty ended in another state."}, "notes": ["A learned potential took the relaxation's first steps, and DFT finished it. No distortion of lower symmetry was looked for, except any that an order of spins or orbitals brings, so the crystal may be unstable against one.", "The values with spin–orbit coupling rest on a further run, with no atom moved. All the others leave it out. In our tests on six compounds, our DFT code and VASP differed by 0.01 eV per atom on average in the coupling's effect on the formation energy.", "The hull is built from a list of measured and predicted phases of these elements, in the same method. Most of those were relaxed by a learned potential and then loosely by DFT, which in a few left the potential's cell as it was.", "In our tests the cohesive energies of 22 transition metals missed by 0.4 eV per atom on average, and a compound carries its elements' errors in proportion.", "The states at the Fermi level are averaged over about 0.1 eV.", "A label such as Pt1 counts that element's sites, in the structure's order.", "The formation energy is relative to hcp Y (ferromagnetic in r²SCAN, unlike the real metal; the moments lower that metal by about 40 meV per Y atom), fcc Pt and hcp Zn.", "Our list of phases has no other structure of this formula, so none was compared."], "values": {"formation_energy_eV_per_atom": -0.709, "energy_above_hull_meV_per_atom": 5, "cohesive_energy_eV_per_atom": 5.67, "band_gap_eV": 0.0, "states_at_fermi_level_per_eV_per_atom": 0.79, "unenhanced_sommerfeld_coefficient_mJ_per_K2_per_mol_of_atoms": 1.87, "density_g_per_cm3": 17.2, "volume_Å3_per_atom": 15.99, "magnetic_order": "none", "formation_energy_with_spin_orbit_eV_per_atom": -0.672, "band_gap_with_spin_orbit_eV": 0.0, "states_at_fermi_level_with_spin_orbit_per_eV_per_atom": 0.79, "dimensions_of_bonding": 3, "is_polar": false, "nearest_neighbours_Å": {"Pt–Pt": 2.73, "Pt–Zn": 2.73, "Y–Pt": 2.84}, "neighbours": {"Y": "12 Pt (4 at 2.84 and 8 at 2.91 Å) [cuboctahedron]", "Pt1": "4 Y at 2.84 Å and 8 Pt at 2.91 Å [cuboctahedron]", "Pt2": "8 Pt at 2.73 Å and 4 Zn at 2.84 Å [cuboctahedron]", "Pt3": "8 Pt (2 at 2.73, 4 at 2.84 and 2 at 2.91 Å), 2 Zn at 2.73 Å and 2 Y at 2.91 Å [cuboctahedron]", "Zn": "12 Pt (8 at 2.73 and 4 at 2.84 Å) [cuboctahedron]"}, "shortest_distances_of_other_pairs_Å": {"Y–Zn": 3.95}, "lowest_mixture_of_other_formulas": [{"formula": "YPt5", "space_group": "P6/mmm", "share_of_atoms": 0.75, "formation_energy_eV_per_atom": -0.741, "structure_is_by_analogy": true}, {"formula": "PtZn", "space_group": "P4/mmm", "share_of_atoms": 0.25, "formation_energy_eV_per_atom": -0.632, "structure_is_from": "the Materials Project"}], "energy_above_that_mixture_meV_per_atom": 5}, "structure": {"cell": {"a": 4.023, "c": 7.903}, "sites": [["Y", "1a", 0, 0, 0], ["Pt", "1c", 0.5, 0.5, 0], ["Pt", "1d", 0.5, 0.5, 0.5], ["Pt", "4i", 0, 0.5, 0.2662], ["Zn", "1b", 0, 0, 0.5]], "relaxed_in": "r²SCAN", "before_relaxation": {"source": "a calculated one from the Alexandria database", "space_group": "P4/mmm", "cell": {"a": 4.061, "c": 7.956}, "sites": [["Y", "1a", 0, 0, 0], ["Pt", "1c", 0.5, 0.5, 0], ["Pt", "1d", 0.5, 0.5, 0.5], ["Pt", "4i", 0, 0.5, 0.2659], ["Zn", "1b", 0, 0, 0.5]]}}, "notes_on_the_results": {"notes": ["The relaxed crystal is itself among the listed phases, one from Alexandria.", "No lower state came from starting with parallel or opposed spins."]}, "run_times": {"relaxation_and_ground_state": ["The learned potential PET-MAD, first guess at the structure, which DFT may not use (8 atoms): 10 s on 4 vCPUs (AMD EPYC).", "Our DFT code, r²SCAN single point, 12 runs: from 6 s (8 atoms, 294 k-points, light settings) to 34 s (16 atoms, 144 k-points, spin-polarised, light settings) on 4 vCPUs (AMD EPYC), summing to 2.8 min.", "Our DFT code, r²SCAN relaxation (8 atoms, 294 k-points, 5 steps): 17 s on 4 vCPUs (AMD EPYC).", "Our DFT code, r²SCAN single point with band energies (8 atoms, 384 k-points, bands at 160 k-points): 18 s on 4 vCPUs (AMD EPYC).", "Our DFT code, r²SCAN single point with density of states (8 atoms, 144 k-points, 1,152-point k-mesh for the density of states): 15 s on 4 vCPUs (AMD EPYC).", "Our DFT code, r²SCAN+SOC single point with density of states (8 atoms, 144 k-points, 1,152-point k-mesh for the density of states): 19 s on 16 vCPUs (AMD EPYC).", "Together these used 20 vCPU-minutes."]}}